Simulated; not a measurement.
{"formula": "Ca2Ga2GeO7", "space_group": "P2_1", "property": "Seebeck coefficient against doping and temperature", "of": {"carriers": "holes"}, "method": {"name": "Boltzmann equation at a constant relaxation time, on r²SCAN's bands with spin–orbit coupling", "program": "The DFT code and BoltzTraP2 26.3.1", "known_error": "In our only tests with gaps over 1 eV in r²SCAN, on three oxides and TiCoSb, whose gaps reach 2.2 eV, it fell short of all 14 measured coefficients, typically by a third."}, "notes": ["BoltzTraP2 interpolated the bands from 116 k-points that symmetry leaves distinct, and misses further points near the edges by about 2 meV.", "Each mass is that of one parabolic band with as many holes and the same conductivity or Seebeck coefficient.", "The values without an axis are for grains of all orientations side by side. In so low a symmetry the axes are the conductivity's principal ones, which are found anew at each doping and temperature.", "While one sign of carrier conducts, the coefficient depends on how the relaxation time changes with energy, and not on its length. The second set of values has scattering in proportion to the density of states, which in doped crystals missed measurements by more, nearly always falling short, and sometimes had the wrong sign.", "Doping only moves the Fermi level in the static crystal's bands, which is crude at 10²¹ per cm³. Phonon drag and polarons are left out, and whether the crystal can be so doped or so heated isn't calculated.", "The remaining notes are on the crystal's structure and ground state.", "The gap in r²SCAN is typically 20 to 30% too narrow, by our tests."], "caution": "Some of these results are doubtful; see the notes after them.", "values": {"net_doping_per_cm3": [1e+18, 1e+19, 1e+20, 1e+21], "seebeck_coefficient_microvolt_per_K": {"300 K": [701, 502, 306, 125], "600 K": [789, 591, 393, 202], "900 K": [837, 639, 440, 245]}, "seebeck_coefficient_with_scattering_by_density_of_states_microvolt_per_K": {"300 K": [646, 447, 252, 71], "600 K": [732, 534, 336, 143], "900 K": [787, 589, 391, 196]}, "seebeck_coefficient_by_axis_microvolt_per_K": {"best conducting": {"300 K": [693, 494, 297, 108], "600 K": [763, 565, 367, 171], "900 K": [855, 656, 458, 262]}, "second": {"300 K": [724, 525, 328, 146], "600 K": [814, 616, 418, 225], "900 K": [810, 612, 414, 218]}, "third": {"300 K": [679, 481, 286, 131], "600 K": [806, 607, 410, 226], "900 K": [855, 657, 459, 264]}}, "conductivity_over_relaxation_time_1e18_per_ohm_m_s": {"300 K": [0.0043, 0.043, 0.42, 3.5], "600 K": [0.0026, 0.026, 0.26, 2.3], "900 K": [0.0018, 0.018, 0.18, 1.7]}, "conductivity_over_relaxation_time_by_axis_1e18_per_ohm_m_s": {"best conducting": {"300 K": [0.0069, 0.069, 0.67, 5.4], "600 K": [0.0036, 0.036, 0.36, 3.0], "900 K": [0.0024, 0.023, 0.23, 2.2]}, "second": {"300 K": [0.0042, 0.042, 0.42, 3.8], "600 K": [0.0031, 0.031, 0.31, 2.9], "900 K": [0.0022, 0.022, 0.22, 1.9]}, "third": {"300 K": [0.0019, 0.019, 0.18, 1.3], "600 K": [0.0012, 0.011, 0.11, 1.0], "900 K": [0.00086, 0.0086, 0.085, 0.81]}}, "fermi_level_below_the_valence_band_top_eV": {"300 K": [-0.15, -0.09, -0.03, 0.05], "600 K": [-0.37, -0.25, -0.13, 0.0], "900 K": [-0.61, -0.44, -0.26, -0.07]}, "conductivity_mass_in_electron_masses": {"300 K": [6.5, 6.5, 6.6, 8.1], "600 K": [11, 11, 11, 12], "900 K": [16, 16, 16, 17]}, "seebeck_mass_in_electron_masses": {"300 K": [5.0, 5.0, 5.0, 4.7], "600 K": [4.9, 4.9, 4.9, 4.9], "900 K": [4.8, 4.8, 4.8, 4.7]}, "highest_power_factor_over_relaxation_time_1e10_W_per_m_K2_s": {"300 K": 5.9, "600 K": 9.4, "900 K": 9.9}, "doping_at_that_power_factor_per_cm3": {"300 K": 5e+20, "600 K": 1e+21, "900 K": 1e+21}, "seebeck_coefficient_at_that_power_factor_microvolt_per_K": {"300 K": 172, "600 K": 202, "900 K": 245}, "gap_of_these_bands_eV": 3.9}, "structure": {"cell": {"a": 5.183, "b": 7.878, "c": 7.905, "beta": 91.38}, "sites": [["Ca", "2a", 0.004, 0, 0.3942], ["Ca", "2a", 0.0259, 0.317, 0.0704], ["Ga", "2a", 0.4695, 0.5233, 0.8966], ["Ga", "2a", 0.497, 0.6673, 0.2558], ["Ge", "2a", 0.4519, 0.812, 0.6072], ["O", "2a", 0.1869, 0.024, 0.1109], ["O", "2a", 0.2168, 0.3074, 0.3912], ["O", "2a", 0.2901, 0.3332, 0.8206], ["O", "2a", 0.2979, 0.5661, 0.0931], ["O", "2a", 0.2815, 0.7479, 0.4204], ["O", "2a", 0.2994, 0.0097, 0.6331], ["O", "2a", 0.3025, 0.6859, 0.7609]], "relaxed_in": "r²SCAN", "starting_structure": "a calculated one from the Materials Project"}, "ground_state": {"method": "r²SCAN", "program": "dft", "energy_above_hull_meV_per_atom": 23, "magnetic_order": "none"}, "notes_on_the_results": {"notes": ["The holes are so heavy that they may hop rather than move in bands, which the calculation assumes.", "The bands have a gap of 3.90 eV, against a gap of 3.90 eV without spin–orbit coupling.", "Within 0.3 eV of their top, the valence bands have maxima at the zone-boundary point k = (0.5, 0, 0) (one valley), at the zone-boundary point k = (0.5, 0.5, 0) (one valley, 0.10 eV lower), at the zone-boundary point k = (0.5, 0, 0) (one valley, 0.14 eV lower), at Γ (one valley, in one spin–orbit branch, 0.14 eV lower) and further off at other points. Here k is in the reciprocal axes of the conventional cell. Valleys with a barrier of under 15 meV between them count as one. Where the coupling parts the spins, a valley that is named for a point may lie beside it.", "The highest power factor is sought among the dopings of 10¹⁷ to 10²¹ per cm³ that give the coefficient the carriers' own sign, and leave the Fermi level within 0.5 eV of the gap. At 600 and 900 K it is still rising at one of those limits."]}, "run_times": {"this_property": ["r²SCAN+SOC single point with band energies, 3 runs (24 atoms, 36 k-points): from 55 s (bands at 36 k-points) to 1.8 min (bands at 76 k-points) on 16 vCPUs (Intel Xeon), summing to 3.9 min.", "BoltzTraP2, band interpolation and Boltzmann transport (24 atoms, 34 bands, 116 irreducible k-points): 7 s on 4 vCPUs (Intel Xeon).", "BoltzTraP2, band interpolation and search for valleys (24 atoms, 34 bands, 116 irreducible k-points): 3 s on 4 vCPUs (Intel Xeon).", "Together these used 63 vCPU-minutes."]}}